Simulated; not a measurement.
{"formula": "Mn2Pd3Au2", "space_group": "C2/m", "property": "plasma frequency and Fermi velocity", "method": {"name": "r²SCAN", "program": "The DFT code and BoltzTraP2 26.3.1", "known_error": "In our tests on 28 metals, its plasma frequencies missed the measured ones by 13% in the median and were mostly too high, most of all in the magnets Fe and FeSn, at 1.7 and 2.6 times the measured."}, "notes": ["BoltzTraP2 interpolated the bands from 5474 irreducible k-points. The sums over the Fermi surface are at 300 K, without spin–orbit coupling. The plasma frequency is Drude's, unscreened. All electrons are taken to have one mean free path λ, which isn't calculated. Correlations that make electrons heavier are left out.", "These are the figures of the magnetic order that is given, and can change much with that order.", "The remaining notes are on the crystal's structure and ground state.", "r²SCAN can give a metal moments that are too large, or that the real one lacks, and can choose the wrong order."], "values": {"plasma_frequency_eV": 4.05, "rms_fermi_velocity_1e5_m_per_s": 5.06, "resistivity_times_mean_free_path_1e-16_ohm_m2": 16.6, "lowest_plasma_frequency_eV": 3.48, "highest_plasma_frequency_eV": 4.77, "resistivity_times_mean_free_path_along_best_axis_1e-16_ohm_m2": 12.3, "resistivity_times_mean_free_path_along_worst_axis_1e-16_ohm_m2": 21.6}, "structure": {"cell": {"a": 8.955, "b": 3.894, "c": 6.354, "beta": 98.26}, "sites": [["Mn", "4i", 0.4244, 0, 0.2649], ["Pd", "2a", 0, 0, 0], ["Pd", "4i", 0.2817, 0, 0.8558], ["Au", "4i", 0.1378, 0, 0.4245]], "relaxed_in": "r²SCAN", "starting_structure": "a calculated one from the Alexandria database"}, "ground_state": {"method": "r²SCAN", "program": "dft", "energy_above_hull_meV_per_atom": 54, "magnetic_order": "antiferromagnetic"}, "notes_on_the_results": {"notes": ["The plasma frequency is 4.77 eV at 7° from c, 3.77 along b and 3.48 at 7° from the normal to the bc plane, with a root mean square of 4.05. On their own k-mesh, these sums have 0.38 states per eV and atom at the Fermi level.", "The resistivity times λ is 12.3 × 10⁻¹⁶ Ω m² at 8° from c, 18.7 along b and 21.6 at 8° from the normal to the bc plane, with a harmonic mean of 16.6."]}, "run_times": {"this_property": ["r²SCAN single point with band energies, 27 runs (14 atoms, 432 k-points, spin-polarised): from 40 s (bands at 111 k-points) to 1.8 min (bands at 391 k-points) on 16 vCPUs, summing to 35 min.", "BoltzTraP2, band interpolation and Boltzmann transport, 4 runs (14 atoms): from 4 s (10 bands, 111 irreducible k-points) to 23 s (12 bands, 1,960 irreducible k-points) on 4 vCPUs (AMD EPYC), summing to 42 s.", "BoltzTraP2, band interpolation and Boltzmann transport (14 atoms, 12 bands, 5,474 irreducible k-points): 81 s on 32 vCPUs (Intel Xeon).", "Together these used 10 vCPU-hours."]}}